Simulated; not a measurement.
{"formula": "Y2Ag3BiSe6", "space_group": "C2/m", "property": "refractive index and optical absorption", "method": {"name": "r²SCAN with spin–orbit coupling, by independent particles, with the shift that would give HSE06's gap without the coupling, and without excitons, local fields or phonons", "program": "dft", "known_error": "In our tests it missed 15 measured gaps of compounds of Tl, Pb or Bi by 0.4 eV on average, mostly too low, and eight refractive indices were 4% too high."}, "notes": ["Each transition is smeared by 0.1 eV, which limits how well an onset is placed.", "The remaining notes are on the crystal's structure and ground state.", "r²SCAN puts Cu's and Ag's filled d levels too high, so such a compound's gap is typically 0.6 to 1.1 eV too narrow, and can close.", "With spin–orbit coupling a gap in r²SCAN is usually too narrow, so it needn't be nearer the real one than the gap without."], "structure": {"cell": {"a": 17.688, "b": 4.158, "c": 8.105, "beta": 100.75}, "sites": [["Ag", "2a", 0, 0, 0], ["Ag", "4i", 0.3316, 0, 0.6774], ["Y", "4i", 0.3326, 0, 0.1706], ["Bi", "2c", 0, 0, 0.5], ["Se", "4i", 0.1675, 0, 0.0758], ["Se", "4i", 0.1684, 0, 0.5835], ["Se", "4i", 0.4995, 0, 0.2427]], "relaxed_in": "r²SCAN", "starting_structure": "a calculated one from the Alexandria database"}, "values": {"refractive_index_at_long_wavelengths": 3.31, "electronic_permittivity": 11.0, "refractive_index_at_589_nm": 4.3, "refractive_index_at_589_nm_by_polarisation": {"at 32° from a": 4.11, "along b": 4.42, "at 43° from c": 4.39}, "birefringence_at_long_wavelengths": 0.198, "birefringence_at_589_nm": 0.308, "abbe_number": null, "onset_of_direct_absorption_at_1_per_μm_eV": 1.65, "onset_above_band_gap_eV": 0.37, "onset_of_direct_absorption_at_10_per_μm_eV": 1.86, "direct_absorption_at_589_nm_per_μm": 27, "efficiency_of_an_ideal_solar_cell_0.5_μm_thick_by_direct_absorption_percent": 22.0}, "ground_state": {"method": "r²SCAN", "program": "dft", "energy_above_hull_meV_per_atom": 30, "magnetic_order": "none"}, "notes_on_the_results": {"notes": ["Every transition is moved up by 0.37 eV, which without the coupling would make the least direct gap 1.89 eV, as in HSE06. The coupling narrows r²SCAN's least direct gap by 0.32 eV, to 1.21 eV, which the shift makes 1.58 eV. It narrows r²SCAN's band gap by 0.30 eV, and the same change turns the 1.58 eV in HSE06 into 1.28 eV.", "Some polarisation reaches 1 per μm at 1.59 eV, and at 1.67 eV all of them do, a spread of 0.09 eV. The first polarisation lies perpendicular to the bc plane and the last at 6° from c, 85° apart.", "Up to 9 eV, the mean ε₂, smoothed by 0.1 eV, has peaks of 11 at 2.2 eV and 13 at 3.6 eV.", "Light of 589 nm lies above the direct gap, so the index there is the real part of a complex one, which we haven't tested and which can change fast with the wavelength. The mean index doesn't rise from 656 nm to 486, where it is 4.42 and 3.26, so it has no Abbe number.", "Sunlight (AM1.5G) offers 36.4 mA/cm² above the band gap of 1.28 eV, of which a film 500 nm thick on a mirror, with no reflection at its front, absorbs 24.6 by direct transitions. With only the radiative loss of a perfect absorber with that gap, a film's efficiency would be 22.0%.", "Without the coupling, by the same functional and shift, absorption would reach 1 per μm at 2.18 eV, which is 0.60 eV above its band gap of 1.58 eV; at 589 nm the absorption would be 0.48 per μm and the index 3.88; a film's efficiency would be 14.2%."]}, "run_times": {"this_property": ["r²SCAN single point (12 atoms, 36 k-points): 11 s on 4 vCPUs (AMD EPYC).", "HSE06 single point with band energies (12 atoms, 64 k-points, bands at 7 k-points): 42 s on 16 vCPUs (AMD EPYC).", "r²SCAN+SOC single point with band energies (12 atoms, 36 k-points, with a search for the band edges over many further k-points): 19 s on 16 vCPUs (AMD EPYC).", "r²SCAN+SOC single point with independent-particle optics (12 atoms, 120 k-points, 960-point k-mesh for the optics, 318 bands): 9.2 min on 16 vCPUs (AMD EPYC).", "r²SCAN single point with independent-particle optics (12 atoms, 120 k-points, 960-point k-mesh for the optics, 159 bands): 69 s on 16 vCPUs (AMD EPYC).", "r²SCAN single point with independent-particle optics (12 atoms, 60 k-points, 30-point k-mesh for the optics, 159 bands, k·p interpolation between the k-points): 90 s on 4 vCPUs (AMD EPYC).", "Together these used 3.1 vCPU-hours."]}}